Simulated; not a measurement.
{"formula": "Cu2In2Se3S", "space_group": "C2", "property": "point defect", "of": {"defect": "N on S's site"}, "method": {"name": "HSE06 supercell at one k-point, with the atoms held where r²SCAN left them after a search in PBEsol, and corrected for its size", "program": "VASP 6.6.1, with our DFT code for the band gap and the permittivities, and pydefect 0.10.1 for the correction", "known_error": "Only two deep acceptors' levels were checked, which were 0.06 and 0.13 eV deeper than measured."}, "notes": ["Only the nearest neighbours are listed, so longer bonds may be left out.", "The remaining notes are on the crystal's structure and ground state.", "r²SCAN puts Cu's and Ag's filled d levels too high, so such a compound's gap is typically 0.6 to 1.1 eV too narrow, and can close."], "caution": "Some of these results are doubtful; see the notes after them.", "values": {"host_band_gap_eV": 0.88, "stable_charges": [0, -1], "transition_levels": [{"charges": "0/-1", "above_valence_band_eV": null, "below_conduction_band_eV": null}]}, "structure": {"cell": {"a": 12.878, "b": 5.727, "c": 5.736, "beta": 116.42}, "sites": [["Cu", "4c", 0.118, 0, 0.8516], ["In", "4c", 0.1237, 0.4808, 0.3776], ["Se", "2a", 0, 0.7674, 0], ["Se", "4c", 0.2502, 0.2362, 0.2175], ["S", "2b", 0, 0.215, 0.5]], "relaxed_in": "r²SCAN", "starting_structure": "a calculated one, made by putting other elements into a structure from the Materials Project or the Crystallography Open Database and relaxing it with the learned potential PET-OMat"}, "ground_state": {"method": "r²SCAN", "program": "our DFT code", "energy_above_hull_meV_per_atom": 2, "magnetic_order": "none"}, "notes_on_the_results": {"notes": ["Charges from +1 to −1 were calculated, in a supercell of 48 atoms whose images lie 10.7 Å apart. There, at one mean-value k-point, away from Γ, VASP relaxed ten defect structures with PBEsol, and then, with r²SCAN, the best at each charge that the defect held. A relaxation stops, often at its first step in the second functional, once it is predicted to gain under 4 meV more in the first or 8 meV in the second, and that gain is counted. One that runs out of steps may have up to 50 meV left. The size correction (after Kumagai and Oba) uses a static permittivity of 12.3 to 13.2 by axis, from our DFT code's perturbation theory with r²SCAN. That functional gives this crystal a direct gap of only 0.15 eV, so the permittivity is a rough one, from a coarse k-mesh that avoids the points of high symmetry.", "VASP then ran HSE06 on two of the defect's structures and on the perfect cell, with the atoms held. Those are the states that were stable in r²SCAN or might become so, and the hybrid hasn't tested any other charge. The valence-band top is the perfect cell's highest level, moved by r²SCAN's step from its k-point to the true top, and the gap of 0.9 eV is HSE06's by our DFT code.", "A carrier that is widely spread in r²SCAN isn't shown to be localised in the hybrid. In so small a cell its exchange with itself and the size correction then make its level too deep, so that isn't settled. In our tests such acceptors came out 0.15 to 0.35 eV deeper than measured.", "As the Fermi level rises through the gap, the defect's charge goes from 0 to −1. (0/−1) isn't settled, and came out 0.19 eV above the valence-band top and 0.69 eV below the conduction-band bottom. No positive state was found to be stable in the gap.", "Counting from the valence-band top, the study from r²SCAN's energies, in the same gap, has (0/−1) shallow, about 0.037 eV from the valence-band top by a hydrogen-like model.", "At a charge of −1, it has 2 Cu at 1.95 Å and 2 In at 2.12 Å, where S had 2 Cu at 2.27 Å and 2 In at 2.52 Å. At a charge of 0, with one unpaired electron and 58% of the atoms' spin on two Cu and one N, it has 2 Cu at 1.94 Å and 2 In at 2.14 Å, where S had 2 Cu at 2.27 Å and 2 In at 2.52 Å.", "At a charge of −1 at least one starting structure didn't settle, or rearranged the whole cell, and is left out."]}, "run_times": {"this_property": ["Our DFT code, r²SCAN single point (8 atoms, 48 k-points): 13 s on 4 vCPUs (AMD EPYC).", "Our DFT code, HSE06 single point, 2 runs (8 atoms, 75 k-points): 71 s to 1.7 min each on 16 vCPUs (AMD EPYC).", "Our DFT code, HSE06 single point with band energies (8 atoms, 75 k-points, bands at 5 k-points): 98 s on 16 vCPUs (AMD EPYC).", "Our DFT code, r²SCAN single point with band energies (8 atoms, 5×5×5 k-mesh, bands at 4 k-points): 17 s on 4 vCPUs (AMD EPYC).", "Our DFT code, r²SCAN DFPT permittivity and Born charges with their ground state (8 atoms, 50 k-points): 2.9 min on 16 vCPUs (AMD EPYC).", "Our DFT code, r²SCAN DFPT Γ-point phonons with their ground state (8 atoms, 50 k-points): 15 min on 16 vCPUs (AMD EPYC).", "pydefect, finite-size charge corrections, 10 runs: 1 to 3 s each on 4 vCPUs, summing to 21 s.", "Its runs, timed or not, include those on the perfect crystal, and the semilocal search for the defect's structures."]}}